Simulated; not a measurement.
{"material": "I4₁md TaP(103) on Pnma NiGe(101)", "family": "joints between two conductors", "design": {"substrate": "NiGe", "film": "TaP", "fit": 1}, "method": "One abrupt interface between two stoichiometric slabs in vacuum, at 0 K, with the film strained to the substrate. Indices are on the axes of each space group's standard setting. Each crystal was relaxed beforehand in r²SCAN+rVV10 in VASP. The learned potential PET-MAD ranked its faces and endings, and with D3 chose the arrangement, and but for magnetic metals and some other magnets set the film's thinning and inner displacements and each slab's far face, which DFT holds as they are. r²SCAN+rVV10 in our DFT code (PAW, 480 eV, dipole correction) relaxed up to 6 Å on each side of the interface, and the same atoms of each slab alone, for up to three pairs of endings. The values are those of the pair with the highest work of separation less the cost of its two cuts, which is the potential's less what the bare slabs gain in DFT.", "check_against_measurements": {"summary": "The works were compared with published values for 30 pairs. The 6 pairs of solid elements, whose values rest on estimated surface energies, were 0.27 J/m² off (root mean square), but the 24 of a metal on a carbide, nitride or boride, mostly measured as liquid drops and then raised by 28% (the median by which the solid metals' calculated surface energies exceed their liquids' measured surface tensions), were 1.3 J/m² too high on average, and their differences hardly beat predicting none (1.15 against 1.26 J/m²). The work functions of 41 faces, nearly all of elements, were 0.31 eV off, and 0.11 eV too low on average. Works between other compounds, and the distance, are unchecked. About a fifth of the library was added after this comparison: most of its magnets, ordered alloys and semimetals, every crystal of over 24 atoms, and those with Pr, Nd or a noble gas.", "properties": {"work of separation": {"bar": "missed, with an error in a change of 1.18 J/m², against a bar of 0.45 and 1.44 for predicting no change", "least_change_taken_as_resolved": "1.45 J/m²"}, "contact potential": {"bar": "missed, with an error in a change of 0.41 eV, against a bar of 0.30 and 0.82 for predicting no change", "least_change_taken_as_resolved": "0.45 eV"}}}, "warnings": ["Nothing tests how far the two crystals would react in time, or whether this interface could be grown. Other faces, endings or oxygen contents can give very different values."], "caution": "Some of these results are doubtful; see the notes after them.", "substrate": {"formula": "NiGe", "space_group": "Pnma", "lattice_lengths_A": [5.315, 3.426, 5.777], "face": "(101)", "cells_in_the_ending": 1, "outer_planes_before_relaxing": "Ni₂Ge, Ge at 0.8 Å, Ge at 1.6 Å, Ni₂Ge at 2.4 Å", "on_the_relaxed_bare_face": "each element's outermost atom lies at a depth of 0.0 Å for Ge and 0.1 Å for Ni", "bare_work_function_eV": 4.73}, "film": {"formula": "TaP", "space_group": "I4_1md", "lattice_lengths_A": [3.318, 3.318, 11.35], "face": "(103)", "cells_in_the_ending": 1, "outer_planes_before_relaxing": "P, TaP at 0.6 Å, Ta at 1.2 Å, P at 2.5 Å", "on_the_relaxed_bare_face": "each element's outermost atom lies at a depth of 0.0 Å for P and 0.7 Å for Ta", "note": "The lattice lengths are the unstrained crystal's, and the bare levels the strained film's.", "bare_work_function_eV": 5.0}, "fit": "2 cells of TaP(103) on 2 of NiGe(101), with [010] along [010], in 53.8 Å² and 88 atoms; the film is strained by +4.0% and +3.3% in the plane and −2.0% along its normal", "values": {"work_of_separation_J_per_m2": 3.04, "shortest_distance_across_A": 2.17, "contact_potential_eV": 0.26}, "standard_errors": {}, "definitions": {"work_of_separation_J_per_m2": "The energy to part the interface into two relaxed slabs, with the film still strained.", "shortest_distance_across_A": "The shortest distance between an atom of the substrate and one of the film.", "contact_potential_eV": "The film's work function less the substrate's, on the bare faces that join."}, "search": ["the learned potential PET-MAD, with D3's dispersion, relaxed 32 placings of 2 pairs of endings, and has a work of separation of 3.15 J/m² for this one", "NiGe ends, before relaxing and in one cell of its face, in Ni₂Ge, Ge at 0.8 Å, Ge at 1.6 Å, Ni₂Ge at 2.4 Å", "TaP ends, before relaxing and in one cell of its face, in P, TaP at 0.6 Å, Ta at 1.2 Å, P at 2.5 Å"], "other_endings": ["in the same DFT with NiGe ending in Ge, Ni₂Ge at 0.8 Å, Ni₂Ge at 2.3 Å, which ranks 0.37 J/m² behind: contact potential +0.00 eV and work of separation 2.54 J/m², with a bare work function of 5.00 eV for NiGe and P–Ni nearest across (its joined cell's furthest atom, of Ni, moved 1.34 Å; less sure, for a rearranged joined cell)"], "bonding": "shortest distance across 2.17 Å (P–Ni, the film's atom first); contacts within 1.17 times their covalent radii and 0.7 Å of both atoms' shortest: P–Ni 11.2 per nm² at 2.17–2.36 Å, P–Ge 3.7 per nm² at 2.56 Å, Ta–Ge 7.4 per nm² at 2.73–2.87 Å, Ta–Ni 7.4 per nm² at 2.76–2.82 Å", "structure": {"cell_A": [[3.426, 0.0, 0.0], [0.0, 15.7, 0.0], [0.0, 0.0, 35.84]], "symbols": "Ni Ni Ge Ge Ge Ge Ni Ni Ni Ni Ge Ge Ge Ge Ni Ni Ni Ni Ge Ge Ge Ge Ni Ni Ni Ni Ge Ge Ge Ge Ni Ni Ni Ni Ge Ge Ge Ge Ni Ni Ni Ni Ge Ge Ge Ge Ni Ni Ta Ta P P Ta Ta P P Ta Ta P P Ta Ta P P Ta Ta P P Ta Ta P P Ta Ta P P Ta Ta P P Ta Ta P P Ta Ta P P", "substrate_atoms": 48, "positions_from_the_learned_potential_A": [[2.57, 3.75, 6.98], [0.85, 7.66, 7.03], [2.57, 1.44, 6.85], [2.57, 6.05, 7.48], [0.86, 3.99, 8.47], [0.86, 0.8, 9.11], [2.57, 2.42, 9.26], [0.85, 6.31, 9.28], [2.57, 0.19, 10.73], [0.86, 4.07, 10.79], [2.57, 5.72, 10.84], [2.57, 2.52, 11.56], [0.83, 0.44, 12.37], [0.9, 5.08, 13.04], [2.62, 6.74, 13.08], [0.82, 2.78, 13.2], [2.62, 4.53, 14.67], [0.73, 0.55, 14.69], [2.47, 2.22, 14.82], [2.79, 6.85, 15.38], [0.87, 4.8, 16.34], [0.66, 1.59, 16.94], [2.49, 3.28, 17.04], [1.24, 7.12, 17.05], [2.57, 11.6, 6.98], [0.85, 15.51, 7.03], [2.57, 9.29, 6.85], [2.57, 13.9, 7.48], [0.86, 11.84, 8.47], [0.86, 8.65, 9.11], [2.57, 10.27, 9.26], [0.85, 14.16, 9.28], [2.57, 8.04, 10.73], [0.86, 11.92, 10.79], [2.57, 13.57, 10.84], [2.57, 10.37, 11.56], [0.88, 8.29, 12.37], [0.81, 12.93, 13.04], [2.52, 14.59, 13.08], [0.89, 10.63, 13.2], [2.52, 12.38, 14.67], [0.98, 8.39, 14.69], [2.66, 10.07, 14.82], [2.34, 14.7, 15.38], [0.84, 12.65, 16.34], [1.06, 9.44, 16.93], [2.65, 11.13, 17.04], [0.47, 14.97, 17.05], [3.42, 7.22, 28.87], [3.42, 3.71, 28.57], [1.71, 9.11, 28.99], [1.71, 5.49, 28.34], [3.43, 9.36, 26.96], [0.0, 6.0, 26.36], [3.42, 3.37, 26.23], [1.71, 7.86, 25.71], [1.71, 3.78, 24.43], [0.0, 8.25, 23.88], [3.42, 5.64, 23.84], [3.42, 2.26, 23.27], [1.62, 6.05, 22.0], [1.71, 2.68, 21.42], [3.27, 7.92, 21.42], [3.32, 4.54, 20.82], [1.45, 8.34, 19.59], [1.48, 4.97, 18.99], [1.98, 2.34, 18.97], [3.08, 6.78, 18.49], [1.71, 15.07, 28.87], [1.71, 11.56, 28.57], [0.0, 1.26, 28.99], [3.42, 13.34, 28.34], [1.71, 1.51, 26.96], [1.71, 13.85, 26.36], [1.71, 11.22, 26.23], [0.0, 0.01, 25.71], [3.42, 11.63, 24.43], [1.71, 0.4, 23.88], [1.71, 13.49, 23.84], [1.71, 10.11, 23.27], [0.09, 13.9, 22.0], [0.0, 10.53, 21.42], [1.86, 0.07, 21.42], [1.82, 12.39, 20.82], [0.25, 0.49, 19.59], [0.23, 12.82, 18.99], [3.15, 10.19, 18.97], [2.06, 14.63, 18.49]], "relaxed_positions_A": [[2.57, 3.75, 6.98], [0.85, 7.66, 7.03], [2.57, 1.44, 6.85], [2.57, 6.05, 7.48], [0.86, 3.99, 8.47], [0.86, 0.8, 9.11], [2.57, 2.42, 9.26], [0.85, 6.31, 9.28], [2.57, 0.19, 10.73], [0.86, 4.07, 10.79], [2.57, 5.72, 10.84], [2.57, 2.52, 11.56], [0.84, 0.45, 12.35], [0.89, 5.1, 13.02], [2.61, 6.75, 13.09], [0.82, 2.79, 13.22], [2.59, 4.5, 14.65], [0.72, 0.53, 14.67], [2.47, 2.19, 14.83], [2.8, 6.82, 15.38], [0.86, 4.77, 16.34], [0.65, 1.54, 16.97], [2.45, 3.22, 17.08], [1.24, 7.09, 17.05], [2.57, 11.6, 6.98], [0.85, 15.51, 7.03], [2.57, 9.29, 6.85], [2.57, 13.9, 7.48], [0.86, 11.84, 8.47], [0.86, 8.65, 9.11], [2.57, 10.27, 9.26], [0.85, 14.16, 9.28], [2.57, 8.04, 10.73], [0.86, 11.92, 10.79], [2.57, 13.57, 10.84], [2.57, 10.37, 11.56], [0.87, 8.3, 12.35], [0.82, 12.95, 13.02], [2.53, 14.6, 13.09], [0.89, 10.64, 13.22], [2.54, 12.35, 14.65], [0.99, 8.38, 14.67], [2.67, 10.04, 14.83], [2.33, 14.67, 15.38], [0.85, 12.62, 16.34], [1.07, 9.39, 16.97], [2.68, 11.07, 17.08], [0.47, 14.94, 17.05], [3.42, 7.22, 28.91], [3.42, 3.71, 28.61], [1.71, 9.11, 29.03], [1.71, 5.49, 28.38], [3.43, 9.36, 26.99], [0.0, 6.0, 26.39], [3.42, 3.37, 26.27], [1.71, 7.86, 25.75], [1.71, 3.78, 24.47], [0.0, 8.25, 23.92], [3.42, 5.64, 23.87], [3.42, 2.26, 23.31], [1.62, 6.04, 22.01], [1.7, 2.67, 21.46], [3.27, 7.91, 21.45], [3.32, 4.53, 20.86], [1.45, 8.3, 19.59], [1.48, 4.96, 18.99], [1.99, 2.29, 19.01], [3.08, 6.75, 18.49], [1.71, 15.07, 28.91], [1.71, 11.56, 28.61], [0.0, 1.26, 29.03], [3.42, 13.34, 28.38], [1.71, 1.51, 26.99], [1.71, 13.85, 26.39], [1.71, 11.22, 26.27], [0.0, 0.01, 25.75], [3.42, 11.64, 24.47], [1.71, 0.4, 23.92], [1.71, 13.49, 23.87], [1.72, 10.11, 23.31], [0.09, 13.89, 22.01], [0.02, 10.52, 21.46], [1.86, 0.06, 21.45], [1.82, 12.38, 20.86], [0.26, 0.45, 19.59], [0.23, 12.81, 18.99], [3.15, 10.14, 19.01], [2.06, 14.6, 18.49]], "largest_force_eV_per_A": 0.007}, "notes_on_the_results": {"warnings": ["TaP has few states at its Fermi level, which its faces, strain or doping can therefore move, and it's calculated without spin–orbit coupling."]}, "run_times": ["structure search with the learned potential PET-MAD and D3 (88 atoms): 224 s on 16 vCPUs (AMD EPYC).", "r²SCAN+rVV10 relaxation of a slab in our DFT code, 5 runs (40 to 88 atoms): 55 to 361 s each on 16 vCPUs (AMD EPYC).", "r²SCAN+rVV10 single point of a slab in our DFT code, 2 runs (88 atoms): 272 to 274 s each on 60 vCPUs (Intel Xeon).", "r²SCAN+rVV10 single point of a slab in our DFT code, 3 runs (40 to 48 atoms): 70 to 144 s each on 16 vCPUs (AMD EPYC)."]}